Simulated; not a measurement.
{"formula": "Ti3Nb3Pt2", "space_group": "R32", "property": "orbital make-up of the electronic states", "method": {"name": "r²SCAN, with Löwdin's projections of the states", "program": "our DFT code", "known_error": "In our tests on 61 crystals, our DFT code and VASP agreed within 0.05 eV on a centre and 1 point on a share nine times in ten, but another choice of orbitals often changes a share by 10 to 60% of itself, and typically moves a centre by 0.1 eV, or by 0.3 for an early metal's d and 0.7 for a metal's p."}, "notes": ["Our DFT code projects the states on free atoms' orbitals, made orthogonal by Löwdin's method, and our own script averages over energy, so counts and shares are approximate.", "A shell's centre is the mean energy of the middle 80% of its filled states, over all its element's atoms, and its marks are the means around their 10% and 90% points. Its count includes its share of the bonds, so a formally empty shell has one too.", "Energies are from the Fermi level, and states are counted down to −12 eV, or −17 for Ti 3d and Nb 4d. A shell may have gaps between its marks, so its centre is a mean and needn't be a level. Weight in a distant band can pull a mark far out, and the centre too.", "Densities of states are of both spins, and are converged to about 5%, except beside narrow peaks and in dips. Those at the Fermi level are averaged over about 0.1 eV, so beside a steep edge they take in its tail.", "The rest of the states lies in shells that aren't named, such as most elements' outer s, or in no orbital, as between the atoms. Most metals' empty p shells aren't projected on, so their neighbours' counts and shares take in part of that weight.", "These states are calculated without spin–orbit coupling, which would split Pt 5d."], "values": {"filled_shells": {"Ti 3d": {"electrons_per_atom": 2.9, "centre_eV": -1.56, "lower_mark_eV": -4.5, "upper_mark_eV": -0.4}, "Nb 4d": {"electrons_per_atom": 4.4, "centre_eV": -2.02, "lower_mark_eV": -4.8, "upper_mark_eV": -0.5}, "Pt 5d": {"electrons_per_atom": 8.7, "centre_eV": -4.29, "lower_mark_eV": -4.9, "upper_mark_eV": -2.6}}, "states_at_the_fermi_level_per_eV_per_atom": 0.53, "mean_states_per_eV_per_atom_in_ranges_from_the_fermi_level": {"−1.5 to 0 eV": 1.2, "−0.3 to 0 eV": 0.73, "0 to 0.3 eV": 0.52, "0 to 1.5 eV": 0.97}, "shares_at_the_fermi_level_percent": {"Nb 4d": 41, "Ti 3d": 38, "Pt 5d": 9, "the rest": 12}, "states_at_the_fermi_level_per_eV_per_atom_of_its_element": {"Ti 3d": 0.53, "Nb 4d": 0.58, "Pt 5d": 0.18}}, "structure": {"cell": {"a": 7.197, "c": 8.837}, "sites": [["Ti", "9d", 0.2465, 0, 0], ["Nb", "9e", 0.7472, 0, 0.5], ["Pt", "6c", 0, 0, 0.2488]], "relaxed_in": "r²SCAN", "starting_structure": "a calculated one from the Open Quantum Materials Database"}, "ground_state": {"method": "r²SCAN", "program": "our DFT code", "energy_above_hull_meV_per_atom": 0, "magnetic_order": "none"}, "notes_on_the_results": {"notes": ["Within 1.5 eV of the Fermi level the density of states, per eV and atom and averaged over about 0.1 eV, is highest (1.70) at −1.30 eV. It stays above half of that from −1.78 to −0.43 eV, which reaches beyond those 1.5 eV. Within 1.5 eV of the Fermi level it is lowest (0.48) at +0.10 eV."]}, "run_times": {"this_property": ["Our DFT code, r²SCAN single point with density of states (8 atoms, 7×7×7 k-mesh, 13×13×13 k-mesh for the density of states): 22 s on 16 vCPUs (AMD EPYC)."]}}